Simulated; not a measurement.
{"formula": "BaAgP", "space_group": "P6_3/mmc", "property": "quasiparticle band gap", "method": {"name": "G₀W₀ from r²SCAN with the DFT code's correction for the incomplete basis, without phonons or spin–orbit coupling, but for the values that name the coupling", "program": "The DFT code, with the basis correction from", "known_error": "In our tests on 29 compounds of Ag, G₀W₀ from r²SCAN with the basis correction and the self-energy's diagonal alone missed 16 measured band gaps by 0.2 eV on average (by 7% in the median) and by 0.4 at worst, and was too wide in 4 and too narrow in 12. It lay from 0.27 eV below to 0.70 eV above the 13 measured optical gaps, which excitons can lower, and differed from them by 9% in the median. Spin–orbit coupling was included in those tests."}, "notes": ["For the gap with spin–orbit coupling, each band edge is moved as the coupling moves it in r²SCAN."], "values": {"band_gap_eV": 0.9, "gap_type": "indirect", "valence_top_at": "Γ", "conduction_bottom_at": "M", "least_direct_gap_eV": 1.21, "least_direct_gap_at": "Γ", "numerical_error_eV": 0.25, "quasiparticle_weight_at_valence_top": 0.76, "quasiparticle_weight_at_conduction_bottom": 0.77, "gap_between_the_same_states_in_r²SCAN_eV": 0.41, "gap_between_the_same_states_with_bare_exchange_eV": 5.6, "band_gap_with_spin_orbit_eV": 0.88, "least_direct_gap_with_spin_orbit_eV": 1.2}, "structure": {"cell": {"a": 4.482, "c": 8.865}, "sites": [["Ba", "2a", 0, 0, 0], ["Ag", "2c", "1/3", "2/3", 0.25], ["P", "2d", "1/3", "2/3", 0.75]], "relaxed_in": "r²SCAN+rVV10", "starting_structure": "a measured one from the Crystallography Open Database"}, "ground_state": {"method": "r²SCAN+rVV10", "program": "dft", "energy_above_hull_meV_per_atom": 0, "band_gap_eV": 0.39, "magnetic_order": "none"}, "notes_on_the_results": {"notes": ["G₀W₀ starts from r²SCAN without rVV10, whose gap on this structure is 0.41 eV.", "On 144 k-points, with the screening and the empty bands cut off at 100 eV, G₀W₀'s gap is an unconverged 0.52 eV between the final edge states. Extrapolating the mesh, from 75 and 144 points, changes that by +0.02 eV. The DFT code's own correction for the incomplete basis, taken from two further runs on that finer mesh, one without it and one with it and with the program's own choice of bands and screening cutoff, changes it by +0.36 eV. The numerical error is about ±0.25 eV, mostly from the basis. The basis's share of that error isn't measured for this crystal, but is taken as 40% of the correction, and at least 0.25 eV.", "The compact d levels of Ag converge very slowly with the basis in GW, so where they form a band edge, the gap rests on the DFT code's correction for that basis, and may be off by a few tenths of an eV.", "Spin–orbit coupling changes r²SCAN's gap by under 0.02 eV.", "As is usual, this G₀W₀ takes only the self-energy's diagonal, and linearises the quasiparticle equation. The weights Z are from the runs without the basis correction.", "The DFT code gives the quasiparticle levels and their correction for the basis, and our own scripts extrapolate them in k-points and interpolate them onto a denser mesh of k-points."]}, "run_times": {"this_property": ["G₀W₀@r²SCAN quasiparticle energies with their ground state (6 atoms, 75 k-points, 384 bands, 100 eV screening cutoff): 38 s on 4 vCPUs (Intel Xeon).", "G₀W₀@r²SCAN quasiparticle energies with their ground state (6 atoms, 144 k-points, 384 bands, 100 eV screening cutoff): 20 s on 16 vCPUs (AMD EPYC).", "r²SCAN+rVV10 single point with band energies (6 atoms, 196 k-points, bands at 26 k-points): 7 s on 4 vCPUs (Intel Xeon 6975P-C).", "G₀W₀@r²SCAN quasiparticle energies without the basis correction, with their ground state (6 atoms, 144 k-points, 384 bands, 100 eV screening cutoff): 4.5 min on 4 vCPUs (Intel Xeon).", "G₀W₀@r²SCAN quasiparticle energies with the basis correction, with their ground state (6 atoms, 144 k-points, 236 bands, 100 eV screening cutoff): 4.6 min on 4 vCPUs (Intel Xeon).", "r²SCAN single point, 2 runs (6 atoms): 4 s (75 k-points) and 5 s (405 k-points) on 4 vCPUs (Intel Xeon 6975P-C).", "r²SCAN single point with band energies, 2 runs (6 atoms, 196 k-points): 7 s (bands at 8 k-points) and 10 s (bands at 77 k-points) on 4 vCPUs (Intel Xeon).", "r²SCAN+SOC single point with band energies (6 atoms, 108 k-points, with a search for the band edges over many further k-points): 9 s on 4 vCPUs (Intel Xeon 6975P-C).", "Together these used 47 vCPU-minutes."]}}